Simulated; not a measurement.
{"property": "capture of carriers at a defect's level", "host": "β-Ga₂O₃", "formula": "Ga2O3", "space_group": "C2/m", "defect": "Ge on a site of Ga next to Zn on a site of Ga", "symbol": "Ge_Ga–Zn_Ga", "level": "(+2/+1)", "lies_on": "site 1 of Ga's 2 kinds (4 O at a mean 1.84 Å in the crystal) and site 1 of Ga's 2 kinds (4 O at a mean 1.84 Å in the crystal)", "series": ["Capture at the levels of Ge_Ga–Zn_Ga in β-Ga₂O₃", "Capture at the (+2/+1) level of Ge_Ga in β-Ga₂O₃, alone and with a neighbouring defect", "Capture at the (+2/+1) level of Zn_Ga in β-Ga₂O₃, alone and with a neighbouring defect"], "method": "Every value is calculated by DFT, and not measured, in our plane-wave PAW DFT code. Each is under its method's name: the screened hybrid HSE06; DD-r²SCAN, which is r²SCAN with a share of 1/ε∞ = 0.265 of unscreened exact exchange; the middle-range hybrid HISS; or plain r²SCAN, whose gap is too narrow. The cell has 170 sites, on r²SCAN's lattice, with one mean-value k-point and smooth cutoffs centred on 510 eV (HSE06 and HISS) and 540 eV (DD-r²SCAN and r²SCAN). Each charge's start came from a search of many sites, shapes and spins in r²SCAN and HSE06, on an earlier build. HSE06 relaxed those starts. To find two states that a downhill path joins, one charge's structure is then given the other charge and relaxed. Each method relaxed both states at those spins, and followed each along the line through the minima, with closed shells kept unpolarised. Lower electronic states were searched for at both minima's structures, and not at the other points. The points take a looser SCF tolerance than the default, which moved a test's energy by under 0.2 meV. Where the carrier leaves its orbital on the defect, the difference of the two curves is extended as a straight line. Levels have Kumagai and Oba's correction (Phys. Rev. B 89, 195205), and count from that method's own band edges. The ions beyond the cell are added, as a second vibration that a point charge displaces, to the relaxation energies, Huang–Rhys factors, light, barriers and cross-sections. Cross-sections follow Alkauskas, Yan and Van de Walle (Phys. Rev. B 90, 075202), on each method's anharmonic curves. All take HSE06's electron–phonon coupling with the bands within 26 meV of the edge, uncorrected for the cell's charge, and a point charge's Sommerfeld factor at HSE06's harmonic mean mass. That analysis is by our own code. There is no spin–orbit coupling, dispersion term, vibrational entropy or narrowing of the gap by vibrations.", "lab_check": {"result": "This kind missed most of the marks that were set before it was compared with measurements. Only its levels passed. The figures are HSE06's, mostly for Si, Ge and GaN, and no gate oxide or silicon nitride was checked.", "levels": "Passed in HSE06 and DD-r²SCAN, and missed in the other two. 55 of 57 were found, and missed by 0.13 eV on average (10% of the gap), and by up to 0.67. DD-r²SCAN's missed by 0.13, HISS's by 0.18 and r²SCAN's by 0.28. Differences within a host missed by 0.14 eV, which is 90% of their mean size, though those over 0.2 eV had the right sign in 93% of pairs. The only three in oxides (Ga₂O₃ and ZnO) were all about 0.4 eV too shallow (34 to 71% of their depth). HSE06's gaps of GaN and AlN are 8% too narrow, and the other hybrids' 5 to 16% too wide. Oxides' gaps may be further off.", "relaxation_energies": "Missed. 20 were too large by 0.17 eV on average (53% of the measured mean), as an offset and not a factor, and the other hybrids' were larger still. In GaN about 0.07 eV of that comes from how the measured ones are defined. Changes within a host were good to 28%, and those over 0.1 eV had the right sign in 96% of pairs. Ten phonon energies were 37% too low, largely as they leave out the ions beyond the cell.", "light": "Missed. All 16 energies were too low, by 0.45 eV on average (17%; DD-r²SCAN's missed by 12% and HISS's by 11%) and by up to 1.3 in ZnO, though changes over 0.2 eV within a host all had the right sign. Ten widths in GaN were within 11% on average, but their order was unreliable.", "cross_sections": "Missed badly. 30 of 44 got a value. The 16 that release under three times their relaxation energy were off by a median factor of 10, and by up to 10⁵. The other 14 were off by a median factor of about 6,000, and by up to 10¹⁰ or more, nearly all too low, as were all 7 at attractive centres.", "barriers": "Missed. The cross-sections' own had a value for only 11, which missed by 0.02 eV on average, or as much as their size. Of the 16 classical barriers on the curves, 8 were under 0.1 eV, and the rest were 0.12 to 2.3 eV. So a high barrier or a small cross-section here doesn't show that the real capture is slow."}, "known_error": "A random sample, of 69 levels of 25 defects, was repeated in HSE06 in a cell about twice as large, at one k-point. In gaps over 2 eV the levels moved by 0.3% of the gap on average, the relaxation energies by 1.5% of their mean and the barriers by 5% of theirs. In narrower gaps those were 1.3%, 7% and 27%, the last mostly in a few cases. Cross-sections typically moved under twofold, but at worst by over 10⁵ (in Ge). By the later, fuller set of those repeats, about one in nine distances between the minima, and one in seven Huang–Rhys factors, moved by 10% or more. Searching 26 crossings in all coordinates changed their barriers by about 20% of their mean, and lowered 5 by over 0.1 eV. In a small cell, VASP's HSE06 repeated 172 sums of the two relaxation energies to 0.3% of their mean in the wider gaps, and to 0.5% in the narrower. In one more it ended in another electronic state, and was 55% higher. A barrier that rests on an extended curve is rough. Searching 61 defects again, with three times the random moves, found a lower state at 7 of their 183 stable charges (4%).", "definitions": "Q is the mass-weighted distance along the straight line from the higher charge's minimum (x = 0) to the lower's (x = 1). A charge's relaxation energy is its energy at the other's structure above its own minimum. Its phonon energy is from the cell's curvature along Q about that minimum, and its Huang–Rhys factor counts the phonons in its relaxation. A barrier on the curves is the least classical energy at which the two states meet, with the carrier at its band's edge. Tunnelling or a crossing off the line can make a real activation energy far lower, and a repulsive centre's field adds to it. Marcus's is (released − λ)²/4λ, for the mean relaxation energy λ, where the two are within twofold. A capture is inverted if it releases more than the final charge's relaxation energy. Light's energies are vertical ones, between the level and that band's edge. They're given where they lie in the gap and both charges keep the carrier on the defect, and don't show that it glows. A width is at half height, for a Gaussian. It takes one vibration along the line for all those in the cell, and so is narrower than they would give wherever soft and stiff ones both take part. A cross-section is for direct capture by many phonons alone, into one final structure, and is the coefficient over √(3kT/m), with the density-of-states mass. It leaves out capture through excited or hydrogen-like states, other vibrations, Auger capture and light, so a real one can be far larger. The carrier is taken to be in its band, though many oxides trap holes by themselves. A host's atom between the sites, with an empty site beside it, has sometimes just swung aside by about 1 Å, with its bonds whole. A small v is a vacancy.", "notes_with_values_in_HSE06_unless_they_name_another_method": ["In this host HSE06 traps a hole with no defect, about 0.24 eV from its band's edge. So a defect binds one only by as much as its level is deeper than that.", "Some of these results are doubtful; see the notes after them."], "band_gap_eV": {"HSE06": 4.21, "DD-r²SCAN": 5.54, "HISS": 5.39, "r²SCAN": 3.02}, "level_above_valence_band_eV": {"HSE06": 0.3, "DD-r²SCAN": 1.09, "HISS": 0.92, "r²SCAN": -0.33}, "distance_between_the_minima_u½Å": {"HSE06": 2.6, "DD-r²SCAN": 2.77, "HISS": 2.85, "r²SCAN": 1.07}, "longest_move_of_an_atom_Å": {"HSE06": 0.19, "DD-r²SCAN": 0.21, "HISS": 0.21, "r²SCAN": 0.08}, "part_of_each_relaxation_energy_from_ions_beyond_the_cell_eV": 0.3, "states": [{"charge": 2, "net_spin_μB": 2, "structure_in_HSE06": "One Ge lies on a 4-fold site of Ga, with 4 O at 1.74 to 1.78 Å. One Zn lies on a 4-fold site of Ga, with 4 O at 1.87 to 1.96 Å. Those two atoms are 3.01 Å apart.", "relaxation_is_a_rough_one_from_an_extended_curve_in": "HSE06 and r²SCAN", "relaxation_energy_eV": {"HSE06": 0.99, "DD-r²SCAN": 1.23, "HISS": 1.32, "r²SCAN": 0.4}, "phonon_energy_meV": {"HSE06": 30, "DD-r²SCAN": 32, "HISS": 32, "r²SCAN": 21}, "Huang_Rhys_factor": {"HSE06": 26.0, "DD-r²SCAN": 33.0, "HISS": 36.0, "r²SCAN": 8.7}}, {"charge": 1, "net_spin_μB": 1, "structure_in_HSE06": "One Ge lies on a 4-fold site of Ga, with 4 O at 1.73 to 1.78 Å. One Zn lies on a 4-fold site of Ga, with 4 O at 1.87 to 2.01 Å. Those two atoms are 3.00 Å apart.", "relaxation_energy_eV": {"HSE06": 1.18, "DD-r²SCAN": 1.37, "HISS": 1.45, "r²SCAN": 0.45}, "phonon_energy_meV": {"HSE06": 36, "DD-r²SCAN": 37, "HISS": 37, "r²SCAN": 34}, "Huang_Rhys_factor": {"HSE06": 28.0, "DD-r²SCAN": 33.0, "HISS": 35.0, "r²SCAN": 8.1}}], "electron_capture": {"reaction": "Ge_Ga–Zn_Ga(+2) + e⁻ → Ge_Ga–Zn_Ga(+1)", "centre": "attractive", "energy_released_eV": {"HSE06": 3.9, "DD-r²SCAN": 4.45, "HISS": 4.47, "r²SCAN": 3.35}, "barrier_rests_on_an_extended_curve_in": "HSE06, DD-r²SCAN, HISS and r²SCAN", "barrier_on_the_curves_eV": {"r²SCAN": "over 2.5"}, "Marcus's_barrier_eV": {"HSE06": 1.83, "DD-r²SCAN": 1.91, "HISS": 1.72, "r²SCAN": "over 2.5"}, "emitted_light_eV": {"HSE06": 2.72, "DD-r²SCAN": 3.08, "HISS": 3.02, "r²SCAN": 2.9}, "its_width_at_0_K_eV": {"HSE06": 0.49, "DD-r²SCAN": 0.56, "HISS": 0.58, "r²SCAN": 0.41}, "doubts_on_the_cross_section": "In HSE06 the capture releases over three times its relaxation energy, where one vibration gives far too little, and other routes usually take over. The coupling along the line is very weak, as it is where symmetry forbids it, so other vibrations, or a band just past the edge, may carry the capture. An attractive centre often captures much faster through its hydrogen-like states.", "direct_multiphonon_cross_section_at_300_K_cm²": {"HSE06": "under 1e-24", "DD-r²SCAN": "under 1e-24", "HISS": "under 1e-24", "r²SCAN": "under 1e-24"}, "in_HSE06": {"coupling_eV_per_u½Å": 0.0, "coupling_taken_at": "Ge_Ga–Zn_Ga(+2)", "Sommerfeld_factor_at_300_K": 15.0}}, "hole_capture": {"reaction": "Ge_Ga–Zn_Ga(+1) + h⁺ → Ge_Ga–Zn_Ga(+2)", "centre": "repulsive", "energy_released_eV": {"HSE06": 0.3, "DD-r²SCAN": 1.09, "HISS": 0.92, "r²SCAN": -0.33}, "barrier_on_the_curves_eV": {"DD-r²SCAN": 0.01, "HISS": 0.04}, "Marcus's_barrier_eV": {"HSE06": 0.14, "DD-r²SCAN": 0.01, "HISS": 0.04, "r²SCAN": 0.33}, "absorbed_light_that_frees_the_carrier_eV": {"HSE06": 1.49, "DD-r²SCAN": 2.46, "HISS": 2.37, "r²SCAN": 0.12}, "doubts_on_the_cross_section": "A point charge overstates the repulsion of so heavy or weakly screened a carrier.", "direct_multiphonon_cross_section_at_300_K_cm²": {"HSE06": 5.4e-22, "DD-r²SCAN": 1e-19, "HISS": 3.3e-20}, "its_range_among_the_hybrids_in_decades": 2.3, "in_HSE06": {"coupling_eV_per_u½Å": 0.016, "coupling_taken_at": "Ge_Ga–Zn_Ga(+2)", "Sommerfeld_factor_at_300_K": 1.4e-05, "coefficient_at_300_K_cm³_per_s": 3.3e-15, "cross_section_cm²": {"150 K": 2e-24, "450 K": 8.5e-21}, "its_activation_energy_near_300_K_eV": 0.19}}, "agreement_between_methods": {"the_level_lies": {"in the gap's lower half": "HSE06, DD-r²SCAN and HISS", "outside the gap": "r²SCAN"}, "the_lower_barrier_on_the_curves_is": {"the hole's": "HSE06, DD-r²SCAN, HISS and r²SCAN"}, "the_electron's_capture_is": {"inverted": "HSE06, DD-r²SCAN, HISS and r²SCAN"}, "the_hole's_capture_is": {"not inverted": "HSE06, DD-r²SCAN, HISS and r²SCAN"}, "range_of_λ_among_the_hybrids_as_percent_of_its_mean": 24}, "atoms_in_HSE06": {"orbital_that_takes_the_carrier": "By Löwdin's projections at x = 0.5 and one k-point, which can make like atoms differ, it has 71% on O7 (mostly p), and 4% on the half of the atoms that is furthest from the defect.", "bonds_and_near_distances_that_change_most_Å_from_+2_to_+1": ["Ga2–O7 2.060 → 1.893", "O7–Ga1 2.055 → 1.889", "Ga2–O11 1.972 → 2.080", "Ga1–O9 1.964 → 2.063", "O10–Ga3 2.147 → 2.055", "O7–Zn1 1.959 → 1.873"], "columns": "atom | place at x = 0, in Å from the defect's middle | move to x = 1, in Å | moments at x = 0 and 1, in μB | Bader charges likewise", "nearest_atoms": ["Ge1 | 0.03 1.50 -0.09 | 0.01 -0.01 0.01 | 0.00 0.00 | 2.52 2.51", "Zn1 | -0.03 -1.50 0.09 | -0.07 0.00 -0.17 | 0.04 0.01 | 1.38 1.36", "O1 | 1.02 0.10 0.21 | -0.01 -0.01 0.01 | 0.01 0.00 | -1.31 -1.32", "O2 | 0.96 2.97 0.19 | 0.01 0.00 0.00 | 0.00 0.00 | -1.33 -1.33", "O4 | -1.26 1.50 1.13 | 0.00 0.01 0.00 | 0.00 0.00 | -1.33 -1.34", "O5 | -1.42 -1.55 1.34 | 0.01 0.00 -0.03 | 0.01 0.00 | -1.32 -1.33", "O6 | 0.99 -3.13 0.42 | 0.00 0.02 -0.02 | 0.64 0.68 | -0.90 -0.87", "O7 | -0.35 -1.57 -1.84 | -0.10 0.01 -0.08 | 0.82 0.01 | -0.77 -1.32", "O8 | 0.48 -3.08 2.73 | 0.00 0.00 0.02 | 0.26 0.21 | -1.18 -1.22", "Ga1 | -0.06 0.02 -3.12 | -0.03 -0.09 0.09 | 0.01 0.00 | 2.06 2.05", "Ga2 | -0.08 -3.16 -3.12 | -0.03 0.09 0.10 | 0.01 0.00 | 2.05 2.05", "O9 | 0.08 1.50 -4.41 | 0.00 -0.01 0.03 | 0.00 0.00 | -1.34 -1.34", "O10 | -1.95 -0.06 -3.64 | -0.03 0.04 -0.05 | 0.01 0.00 | -1.34 -1.34", "Ga3 | -1.82 1.50 -5.11 | 0.01 -0.02 0.02 | 0.00 0.00 | 2.05 2.05", "O11 | 0.07 -4.61 -4.45 | 0.00 0.01 0.03 | 0.00 0.00 | -1.34 -1.34"]}, "curves_in_HSE06": {"columns": "x | Q in u½Å | the cell's energy in eV above its own minimum, of Ge_Ga–Zn_Ga(+2) | of Ge_Ga–Zn_Ga(+1). Brackets mark a point that the curve leaves out, as one charge's electrons are changing their state there or before it, and a dash one that wasn't obtained.", "points": ["-1.90 | -4.94 | 2.591 | –", "-1.38 | -3.59 | 1.393 | –", "-0.90 | -2.33 | 0.595 | –", "-0.43 | -1.13 | 0.141 | (1.352)", "0.00 | 0.00 | 0.000 | 0.887", "0.25 | 0.65 | 0.046 | 0.538", "0.50 | 1.30 | 0.183 | 0.249", "0.75 | 1.95 | 0.394 | 0.065", "1.00 | 2.60 | (0.614) | 0.000", "1.37 | 3.56 | (0.830) | 0.154", "1.73 | 4.48 | – | 0.616", "2.08 | 5.40 | – | 1.417", "2.43 | 6.32 | – | 2.617"]}, "host_crystal": {"primitive_cell_Å": ["0.0000 3.0398 0.0000", "-1.3888 0.0000 5.6410", "6.1283 -1.5199 0.0022"], "supercell_matrix": [[-2, -2, -1], [-4, 1, 0], [1, -1, -2]], "nearest_image_Å": 12.6, "means_over_directions_in_r²SCAN": {"optical_permittivity": 3.78, "static_permittivity": 11.0, "mean_longitudinal_optical_phonon_meV": 80}, "masses_of_one_band_and_valley_in_HSE06": {"electron": {"density_of_states": 0.27, "harmonic_mean": 0.27}, "hole": {"density_of_states": 3.7, "harmonic_mean": 3.6}}}, "notes_on_the_results": {"notes_with_values_in_HSE06_unless_they_name_another_method": ["In the search for starts this pair at +2 lay above its separated parts at every Fermi level, so there it isn't bound, and would last only while they can't move.", "In r²SCAN the level lies outside the gap, so one of the two charges would give up its carrier to a band."]}, "run_times": ["HSE06 relaxation and search for lower electronic states in our DFT code, 3 runs (170 atoms): 41 to 47 s each on one H100.", "HSE06 in our DFT code: both charges' relaxations, the points of both curves, and the searches for lower electronic states (170 atoms): 258 s on one H100.", "HSE06 relaxation of the perfect supercell, and band edges in the primitive cell, in our DFT code (170 atoms): 19 s on one H200.", "HSE06 electron–phonon couplings with the band edges in our DFT code (170 atoms): 208 s on one H100.", "DD-r²SCAN in our DFT code: both charges' relaxations, the points of both curves, and the searches for lower electronic states (170 atoms): 406 s on one H100.", "DD-r²SCAN relaxation of the perfect supercell, and band edges in the primitive cell, in our DFT code (170 atoms): 17 s on one H200.", "HISS in our DFT code: both charges' relaxations, the points of both curves, and the searches for lower electronic states (170 atoms): 328 s on one H100.", "HISS relaxation of the perfect supercell, and band edges in the primitive cell, in our DFT code (170 atoms): 51 s on one H200.", "r²SCAN in our DFT code: both charges' relaxations, the points of both curves, and the searches for lower electronic states (170 atoms): 1,264 s on 32 vCPUs (AMD EPYC 9755).", "r²SCAN relaxation of the perfect supercell, and band edges in the primitive cell, in our DFT code (170 atoms): 20 s on 32 vCPUs (AMD EPYC)."]}